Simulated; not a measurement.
{"material": "amorphous SiO₂/largely crystalline HfO₂ with an oxide layer of 75% Nb and 25% Ge", "family": "dipole layers between amorphous silica and largely crystalline hafnia", "design": {"dopant": "Ge", "codopant": "Nb", "share": 75}, "added_cations_1e14_per_cm2": {"Ge": 1.81, "Nb": 5.44}, "method": "Learned potentials made this structure. NEP89 quenched the two films, and PET-MAD relaxed them, and then, with every mass set to 25 u, melted the middle of the stack at 5000 K, held it at 3200 K for 4.5 ps, cooled it to 1400 K in 9 ps and then to 100 K, and relaxed it. r²SCAN at 500 eV (PAW, Γ point, dipole correction) then relaxed it for up to 12 steps, towards 0.12 eV/Å. Atoms tagged 0 stayed where the potentials put them, and those tagged 2 moved as one body. The undoped stacks' and crystalline oxides' values were calculated beforehand in the DFT code, with the same PAW files. A threshold shift is the vacuum step of a blank, which is the same stack with a layer of HfO₂, less this stack's.", "check_against_measurements": "This method missed its check: for six elements, differences between mean shifts were 0.32 V off, where 0.25 was allowed and predicting no change gives 0.44. That supports a large change's direction, and not its size. The other quantities are unchecked. No measured shift was compared for Ge. No measured shift was compared for Nb.", "limits": "There is no silicon channel, gate metal or fixed charge, and the layer was put at the interface by hand. The potentials have no explicit long-range electrostatics. PET-MAD's energies favour large dipoles more than r²SCAN's do, so it probably exaggerates differences between layers. The slab's free faces can set its gap. The melt's height is fixed by an assumed volume for each oxide, which the added thickness mostly repeats.", "note": "This is one small glass. Its step scatters from glass to glass by 0.6 to 1.2 V, depending on the layer, so only the mean of many is a prediction. A state's shares are as the DFT code divides it among the atoms, and another division would give other shares.", "zero_of_the_shifts": "The blank only adds HfO₂ to HfO₂, which should shift nothing, yet its vacuum step lies 0.26 ± 0.05 V from that of the stack with no layer, for an unknown cause. So the zero of these shifts is unsure by about that much, and those from the blank were mostly more negative than the measured ones. This layer's mean shift is negative from the blank and positive from the stack with no layer, so the calculation doesn't show which way it moves a threshold.", "threshold_shift_of_all_cells_V": {"mean": -0.16, "standard_error": 0.061, "cells": 126, "mean_from_the_stack_with_no_layer": 0.1}, "r2SCAN": {"vacuum_step_hafnia_less_silica_eV": -1.23, "slab_gap_eV": 3.337, "highest_filled_state_shares": {"O": 0.95, "Si": 0.0, "Hf": 0.04, "Nb": 0.0, "Ge": 0.01}, "lowest_empty_state_shares": {"O": 0.3, "Si": 0.0, "Hf": 0.02, "Nb": 0.68, "Ge": 0.0}, "threshold_shift_V": -0.355, "largest_force_left_eV_per_angstrom": 0.082, "dopants": {"Ge": {"effective_coordination_number": 3.98, "oxygen_bond_angstrom": 1.745, "share_of_its_oxygens_on_Si": 0.5, "share_of_its_oxygens_on_Hf": 0.25}, "Nb": {"effective_coordination_number": 5.18, "oxygen_bond_angstrom": 1.95, "share_of_its_oxygens_on_Si": 0.24, "share_of_its_oxygens_on_Hf": 0.48}}, "Si_O_Si_bridges": 43, "oxygens_on_one_Si": 10, "O_O_bonds": 0}, "structure_from_the_learned_potentials": {"cell_angstrom": [10.5, 10.5, 30.0], "elements": "O O Si O O O O Si O O O Si O O O Si O Si Si O O O O O O O Si O Si Si O O O Si O O Si O Si O Si O O O O Si O O Si O Si O O O O Si O O Si O O Si Si O O Si Si O Si Si O O O Hf O Hf O Hf Hf Hf Hf Hf O O O O O Hf O O O O O O O Hf O Hf O Hf O Hf O O Hf O Hf O Hf O O O Hf O O O O Hf O O O O O Hf O Hf Hf O O O Hf O Hf O O O O Hf O Hf O O O O O O O O O Nb O O O O Nb O Ge O Nb O O Nb O O Ge O O O Nb Nb O", "tags": "011101100111100111110100110110010101000001100110000011000111101100001101111222121222221211121211222122211122121111222122121211211211111122222121111111111111111111111111111", "positions_angstrom": [[8.967, 6.445, 8.384], [8.719, 0.619, 10.818], [1.299, 3.354, 12.141], [4.98, 6.75, 9.966], [9.405, 0.626, 8.27], [4.868, 9.797, 16.719], [9.253, 4.937, 10.465], [9.169, 3.607, 6.515], [5.308, 5.463, 5.557], [5.397, 3.088, 13.121], [8.055, 8.525, 12.475], [7.599, 7.09, 11.97], [9.46, 1.715, 18.654], [7.286, 8.563, 8.148], [1.901, 3.538, 7.797], [3.52, 9.456, 11.499], [2.38, 10.052, 12.482], [2.024, 4.338, 9.196], [9.691, 10.46, 9.702], [2.995, 9.463, 9.96], [4.008, 9.13, 7.637], [3.608, 4.703, 9.304], [6.119, 5.39, 7.989], [0.86, 5.498, 9.058], [6.078, 6.813, 12.407], [4.785, 10.497, 11.591], [3.455, 10.267, 8.632], [8.435, 3.12, 11.925], [4.724, 6.657, 11.568], [6.698, 5.622, 6.437], [3.082, 10.198, 5.475], [0.66, 0.196, 10.327], [2.336, 0.606, 7.809], [6.454, 2.207, 13.982], [7.866, 4.524, 6.09], [0.66, 1.921, 12.49], [9.377, 0.523, 6.644], [7.292, 7.122, 6.082], [1.704, 3.716, 6.195], [3.676, 7.601, 5.342], [1.979, 0.696, 6.214], [3.799, 7.93, 11.957], [5.407, 4.758, 15.502], [3.804, 6.419, 7.521], [4.608, 0.813, 9.155], [4.121, 3.607, 12.292], [6.509, 1.857, 10.599], [8.884, 2.026, 6.191], [8.414, 7.812, 9.059], [9.402, 3.874, 8.1], [4.685, 5.792, 8.712], [0.396, 0.261, 6.066], [1.58, 3.525, 10.537], [2.667, 3.47, 12.991], [2.661, 4.949, 5.632], [9.754, 5.168, 9.005], [0.123, 4.007, 5.833], [0.163, 4.415, 12.626], [7.792, 1.701, 11.549], [4.182, 5.186, 11.941], [7.69, 7.202, 10.372], [7.172, 8.71, 6.514], [9.176, 4.555, 12.003], [4.077, 2.568, 11.036], [8.358, 9.813, 6.145], [4.127, 9.036, 6.02], [3.829, 6.07, 5.938], [2.122, 2.226, 5.638], [4.092, 5.5, 16.042], [4.998, 1.31, 10.625], [5.762, 9.239, 5.848], [9.54, 8.861, 9.51], [3.551, 4.908, 17.512], [5.543, 5.919, 20.503], [7.55, 8.884, 17.236], [3.848, 9.475, 23.124], [0.346, 5.594, 24.604], [2.095, 1.638, 24.227], [8.795, 0.192, 17.3], [7.344, 4.231, 23.134], [5.649, 0.738, 20.598], [2.096, 6.89, 24.232], [9.086, 5.641, 22.652], [7.348, 8.039, 24.658], [9.084, 0.39, 22.641], [0.346, 8.036, 24.654], [7.342, 9.77, 21.048], [0.346, 4.228, 23.129], [7.341, 7.02, 20.766], [7.463, 3.72, 17.259], [0.408, 9.781, 20.914], [5.599, 8.36, 22.843], [5.516, 7.37, 18.919], [2.095, 5.64, 22.648], [0.248, 7.063, 20.511], [0.546, 8.607, 19.104], [7.343, 2.786, 24.656], [7.345, 9.477, 23.124], [9.092, 3.114, 22.84], [7.232, 8.504, 19.385], [9.095, 8.36, 22.84], [0.345, 9.476, 23.125], [7.34, 0.344, 24.598], [7.347, 4.518, 20.98], [7.322, 3.335, 19.277], [2.232, 7.401, 18.968], [9.092, 1.64, 24.226], [5.594, 3.114, 22.842], [2.137, 0.75, 20.53], [5.597, 5.642, 22.65], [3.856, 1.807, 20.668], [7.12, 6.684, 16.312], [9.085, 5.869, 20.506], [10.209, 8.962, 17.238], [3.847, 0.341, 24.597], [2.097, 3.111, 22.837], [0.346, 2.784, 24.649], [9.155, 0.62, 20.592], [5.593, 0.391, 22.638], [3.846, 8.035, 24.654], [7.538, 1.803, 20.676], [2.096, 8.361, 22.84], [9.193, 8.133, 14.98], [5.597, 6.89, 24.237], [0.37, 4.481, 21.004], [2.094, 5.974, 20.537], [5.594, 1.636, 24.227], [9.192, 4.347, 19.152], [3.789, 9.8, 21.031], [0.338, 0.343, 24.597], [4.01, 3.214, 18.978], [5.691, 4.584, 19.036], [3.872, 8.578, 19.42], [9.0, 9.698, 19.197], [0.446, 6.534, 17.087], [0.312, 1.875, 20.777], [7.343, 5.594, 24.614], [9.095, 6.891, 24.236], [3.843, 2.783, 24.656], [3.846, 4.227, 23.131], [2.093, 0.388, 22.644], [8.768, 7.061, 18.671], [3.846, 5.593, 24.606], [3.855, 7.114, 20.851], [4.137, 2.096, 17.251], [7.019, 1.011, 17.396], [5.691, 2.159, 19.177], [8.395, 5.816, 12.658], [10.179, 9.986, 13.045], [8.622, 9.554, 13.992], [7.531, 3.298, 14.515], [7.297, 1.125, 13.014], [6.601, 9.024, 14.604], [2.161, 9.908, 18.994], [5.934, 8.33, 16.104], [9.118, 5.49, 15.782], [0.865, 0.268, 12.068], [8.831, 0.372, 15.34], [0.333, 3.196, 19.296], [5.663, 1.336, 15.04], [1.567, 4.805, 18.945], [9.108, 7.237, 16.724], [2.601, 5.285, 15.363], [5.586, 9.829, 19.209], [5.381, 1.022, 16.741], [3.742, 4.572, 20.796], [2.041, 2.324, 19.07], [4.452, 7.099, 15.982], [7.38, 4.703, 15.791], [1.51, 5.02, 16.961], [0.54, 3.497, 17.125]]}, "structure_after_r2SCAN": {"cell_angstrom": [10.5, 10.5, 30.0], "elements": "O O Si O O O O Si O O O Si O O O Si O Si Si O O O O O O O Si O Si Si O O O Si O O Si O Si O Si O O O O Si O O Si O Si O O O O Si O O Si O O Si Si O O Si Si O Si Si O O O Hf O Hf O Hf Hf Hf Hf Hf O O O O O Hf O O O O O O O Hf O Hf O Hf O Hf O O Hf O Hf O Hf O O O Hf O O O O Hf O O O O O Hf O Hf Hf O O O Hf O Hf O O O O Hf O Hf O O O O O O O O O Nb O O O O Nb O Ge O Nb O O Nb O O Ge O O O Nb Nb O", "tags": "011101100111100111110100110110010101000001100110000011000111101100001101111222121222221211121211222122211122121111222122121211211211111122222121111111111111111111111111111", "positions_angstrom": [[8.967, 6.445, 8.384], [8.678, 0.572, 10.894], [1.331, 3.386, 12.146], [5.028, 6.747, 9.955], [9.405, 0.626, 8.27], [5.043, 9.904, 17.07], [9.217, 4.892, 10.449], [9.169, 3.607, 6.515], [5.308, 5.463, 5.557], [5.388, 3.094, 13.315], [8.197, 8.451, 12.762], [7.649, 7.136, 12.053], [9.62, 1.874, 19.027], [7.286, 8.563, 8.148], [1.901, 3.538, 7.797], [3.459, 9.389, 11.484], [2.321, 9.964, 12.476], [2.024, 4.336, 9.197], [9.657, 10.47, 9.727], [2.952, 9.458, 9.941], [4.008, 9.13, 7.637], [3.606, 4.712, 9.315], [6.119, 5.39, 7.989], [0.86, 5.498, 9.058], [6.089, 6.979, 12.415], [4.745, 10.405, 11.586], [3.455, 10.267, 8.632], [8.434, 3.088, 11.988], [4.775, 6.66, 11.56], [6.698, 5.622, 6.437], [3.082, 10.198, 5.475], [0.607, 0.214, 10.394], [2.336, 0.606, 7.809], [6.491, 2.277, 14.19], [7.866, 4.524, 6.09], [0.769, 1.936, 12.535], [9.377, 0.523, 6.644], [7.292, 7.122, 6.082], [1.704, 3.716, 6.195], [3.676, 7.601, 5.342], [1.979, 0.696, 6.214], [3.726, 7.85, 11.909], [5.541, 4.842, 15.901], [3.804, 6.419, 7.521], [4.608, 0.813, 9.155], [4.178, 3.599, 12.375], [6.49, 1.783, 10.727], [8.884, 2.026, 6.191], [8.414, 7.812, 9.059], [9.402, 3.874, 8.1], [4.685, 5.792, 8.712], [0.396, 0.261, 6.066], [1.602, 3.517, 10.537], [2.683, 3.617, 13.004], [2.661, 4.949, 5.632], [9.754, 5.168, 9.005], [0.123, 4.007, 5.833], [0.16, 4.424, 12.594], [7.774, 1.655, 11.681], [4.38, 5.142, 11.932], [7.767, 7.309, 10.455], [7.172, 8.71, 6.514], [9.162, 4.532, 11.995], [4.092, 2.503, 11.167], [8.358, 9.813, 6.145], [4.127, 9.036, 6.02], [3.829, 6.07, 5.938], [2.122, 2.226, 5.638], [4.236, 5.587, 16.45], [4.98, 1.245, 10.669], [5.762, 9.239, 5.848], [9.551, 8.874, 9.471], [3.675, 5.014, 17.918], [5.684, 6.114, 20.888], [7.698, 8.994, 17.605], [3.992, 9.722, 23.522], [0.491, 5.841, 25.002], [2.239, 1.886, 24.626], [8.94, 0.31, 17.615], [7.488, 4.478, 23.532], [5.822, 0.928, 20.982], [2.241, 7.138, 24.63], [9.23, 5.888, 23.05], [7.492, 8.286, 25.057], [9.228, 0.638, 23.039], [0.49, 8.284, 25.053], [7.499, 9.985, 21.431], [0.49, 4.475, 23.528], [7.489, 7.233, 21.156], [7.596, 3.805, 17.611], [0.542, 10.002, 21.302], [5.743, 8.608, 23.241], [5.661, 7.545, 19.301], [2.239, 5.887, 23.047], [0.382, 7.28, 20.904], [0.68, 8.803, 19.499], [7.488, 3.033, 25.055], [7.49, 9.724, 23.522], [9.237, 3.362, 23.238], [7.382, 8.686, 19.767], [9.239, 8.608, 23.238], [0.489, 9.723, 23.524], [7.484, 0.591, 24.996], [7.488, 4.739, 21.37], [7.473, 3.53, 19.667], [2.364, 7.598, 19.362], [9.236, 1.887, 24.624], [5.738, 3.361, 23.241], [2.292, 0.962, 20.925], [5.741, 5.89, 23.049], [4.035, 2.009, 21.037], [7.275, 6.763, 16.692], [9.234, 6.064, 20.898], [10.343, 9.09, 17.612], [3.992, 0.588, 24.995], [2.242, 3.358, 23.236], [0.49, 3.031, 25.048], [9.299, 0.813, 20.967], [5.737, 0.638, 23.037], [3.99, 8.283, 25.053], [7.702, 2.022, 21.076], [2.24, 8.608, 23.238], [9.361, 8.172, 15.31], [5.742, 7.137, 24.635], [0.52, 4.702, 21.398], [2.235, 6.168, 20.918], [5.738, 1.884, 24.625], [9.334, 4.518, 19.554], [3.93, 10.016, 21.42], [0.482, 0.59, 24.995], [4.199, 3.346, 19.341], [5.838, 4.75, 19.435], [4.011, 8.771, 19.816], [9.13, 9.881, 19.56], [0.579, 6.666, 17.396], [0.448, 2.088, 21.177], [7.487, 5.841, 25.012], [9.239, 7.138, 24.634], [3.987, 3.03, 25.055], [3.99, 4.475, 23.529], [2.237, 0.636, 23.042], [8.928, 7.208, 19.053], [3.99, 5.84, 25.004], [4.003, 7.327, 21.242], [4.309, 2.209, 17.619], [7.174, 1.122, 17.658], [5.889, 2.299, 19.52], [8.359, 5.772, 12.653], [10.181, 10.09, 13.234], [8.713, 9.541, 14.284], [7.551, 3.371, 14.769], [7.307, 1.18, 13.198], [6.754, 9.041, 14.955], [2.296, 10.114, 19.398], [6.083, 8.406, 16.494], [9.239, 5.552, 16.157], [0.831, 0.268, 12.134], [8.954, 0.357, 15.632], [0.47, 3.369, 19.678], [5.738, 1.426, 15.308], [1.639, 5.027, 19.308], [9.257, 7.339, 17.09], [2.758, 5.362, 15.754], [5.739, 10.006, 19.605], [5.528, 1.138, 17.031], [3.872, 4.785, 21.167], [2.203, 2.53, 19.48], [4.591, 7.187, 16.432], [7.515, 4.751, 16.115], [1.636, 5.128, 17.336], [0.68, 3.601, 17.518]]}, "run_times": ["melt and quench of 2 cells with the learned potential PET-MAD, 64 runs (171 atoms): 3,231 to 6,951 s each on 4 vCPUs (AMD EPYC).", "r²SCAN relaxation, 127 runs (171 atoms): 97 to 907 s each on 16 vCPUs (AMD EPYC, Intel Xeon).", "HSE06 single point, 4 runs (171 atoms): 388 to 1,281 s each on 16 vCPUs (AMD EPYC, Intel Xeon)."]}